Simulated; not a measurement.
{"formula": "ScHfTa2C4", "space_group": "P2/m", "property": "electric field gradients and quadrupole couplings", "method": {"name": "r²SCAN", "program": "dft", "known_error": "In our tests on 74 crystals, 83 quadrupole couplings of various elements lay typically 10% from the measured ones, and within 25% four times in five, though small ones can be far off."}, "notes": ["The gradients are for atoms at rest. Vzz is the tensor's principal value of largest size. A coupling is the size of eQVzz/h, for the isotope's tabulated quadrupole moment Q (Stone, IAEA, INDC(NDS)-0833, 2021). A site's number counts its element's sites in the structure's order.", "Spin–orbit coupling is left out, which can move the gradients at and beside Hf and Ta. In our tests it moved some heavy elements' by next to nothing, and Bi's in Bi₂Se₃ by over half."], "caution": "Some of these results are doubtful; see the notes after them.", "values": {"sites": {"Sc": {"Vzz_1e21_V_per_m2": 0.44, "asymmetry": 0.28, "Vzz_axis": "at 61° to its shortest bond (to C)", "isotope": "45Sc", "quadrupole_coupling_size_MHz": 2.32, "highest_NQR_line_MHz": 0.493}, "Hf": {"Vzz_1e21_V_per_m2": 2.66, "asymmetry": 0.18, "isotope": "177Hf", "quadrupole_coupling_size_MHz": 217, "highest_NQR_line_MHz": 46.4}, "Ta1": {"Vzz_1e21_V_per_m2": -6.53, "asymmetry": 0.13, "isotope": "181Ta", "quadrupole_coupling_size_MHz": 501, "highest_NQR_line_MHz": 107}, "Ta2": {"Vzz_1e21_V_per_m2": -5.87, "asymmetry": 0.07, "isotope": "181Ta", "quadrupole_coupling_size_MHz": 450, "highest_NQR_line_MHz": 96.3}, "C1": {"Vzz_1e21_V_per_m2": -0.07, "asymmetry": 0.86}, "C2": {"Vzz_1e21_V_per_m2": -0.11, "asymmetry": 0.55}}}, "structure": {"cell": {"a": 5.54, "b": 3.201, "c": 5.585, "beta": 109.22}, "sites": [["Sc", "1a", 0, 0, 0], ["Hf", "1e", 0.5, 0.5, 0], ["Ta", "1f", 0, 0.5, 0.5], ["Ta", "1g", 0.5, 0, 0.5], ["C", "2m", 0.2475, 0, 0.739], ["C", "2n", 0.2561, 0.5, 0.2637]], "relaxed_in": "r²SCAN", "starting_structure": "a calculated one from the Alexandria database"}, "ground_state": {"method": "r²SCAN", "program": "dft", "energy_above_hull_meV_per_atom": 0, "magnetic_order": "none"}, "notes_on_the_results": {"notes": ["At Hf, Ta1, Ta2, C1 and C2, a coarser mesh of k-points may change the gradient by up to a quarter, or by 0.04 × 10²¹ V/m² where it is small.", "Where the asymmetry is near 1, Vzz's sign and axis say little."]}, "run_times": {"this_property": ["r²SCAN single point with electric field gradients, 2 runs (8 atoms): 14 s (1,920 k-points) and 35 s (4,368 k-points) on 16 vCPUs (AMD EPYC)."]}}